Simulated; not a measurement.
{"formula": "NdMn3V4O12", "space_group": "R-3", "property": "band gap and magnetic moments under pressure", "method": {"name": "r²SCAN+U (U = 1.7 eV on Mn and 1 eV on V), from cells of slightly less and more volume with the shape and atoms relaxed, at 0 K", "program": "our DFT code", "known_error": "In our tests of r²SCAN on nine mostly stiff crystals without moments, the gap's dE/d ln V was on average 1.0 eV from the measured one and its dE/dP 7 meV per GPa, though a soft crystal's error per GPa can be many times that, and those tests say nothing of a magnet's slopes; none of those tests used our PAW files with 4f in the core."}, "notes": ["With 4f held in the core, the band edges are those of the other electrons, and the real crystal may have a 4f level between them.", "The remaining notes are on the crystal's structure and ground state.", "The crystal's structure is within 0.1 Å of space group Im-3.", "Nd is calculated as trivalent, with its 4f electrons held in the core, so their moment and levels are left out. Its PAW file is pslibrary's, regenerated with an added f projector that was set by agreement with VASP.", "In our tests on oxides, the gap in r²SCAN with a U missed measured ones by 0.5 eV on average, and was about as often too wide as too narrow.", "r²SCAN+U can choose the wrong magnetic order, or give one to a crystal that really has none.", "With a U, an order of the d orbitals can distort a crystal far more than it really does."], "caution": "Some of these results are doubtful; see the notes after them.", "structure": {"cell": {"a": 10.564, "c": 6.458}, "sites": [["Nd", "3a", 0, 0, 0], ["Mn", "9e", 0.5, 0, 0], ["V", "3b", 0, 0, 0.5], ["V", "9d", 0.5, 0, 0.5], ["O", "18f", 0.0159, 0.1595, 0.6809], ["O", "18f", 0.0446, 0.264, 0.0828]], "relaxed_in": "r²SCAN+U (U = 1.7 eV on Mn and 1 eV on V)", "starting_structure": "a calculated one from the Materials Project"}, "values": {"gap_slope_with_pressure_meV_per_GPa": -3.2, "gap_slope_with_log_volume_eV": 0.69, "least_direct_gap_slope_with_log_volume_eV": 0.54, "log_moment_slope_with_log_volume": 0.22, "hydrostatic_bulk_modulus_GPa": 216}, "ground_state": {"method": "r²SCAN+U", "program": "our DFT code", "energy_above_hull_meV_per_atom": 30, "band_gap_eV": 0.48, "magnetic_order_without_4f_moments": "ferromagnetic"}, "notes_on_the_results": {"notes": ["With 2% less and more volume (steps of 0.02 in ln V), and the shape and atoms relaxed, in the same magnetic order, the pressure changes by +4.52 and −4.14 GPa, which is a bulk modulus of 216 GPa. Each 1% of volume changes a by 0.34% and c by 0.32%.", "The r²SCAN+U gap changes by −14 meV when squeezed and by +14 meV when stretched, so dE/d ln V is 0.69 eV and dE/dP is −3.2 meV per GPa.", "The least direct gap changes by −13 meV when squeezed and by +9 meV when stretched, so its dE/d ln V is 0.54 eV and its dE/dP is −2.5 meV per GPa.", "The integral of the spin density's size, which is 1.05 μB per atom, changes by −0.43% when squeezed and by +0.46% when stretched, so d ln m/d ln V is 0.22. The net moment doesn't change.", "Its elastic constants didn't settle whether the structure is mechanically stable, and these results are for it with its symmetry kept.", "A slope of under 1 eV in the volume is within the method's error, so even its sign is unsure.", "The remaining notes are on the crystal's structure and ground state.", "The crystal's relaxation began in space group Im-3 with 20 atoms in the primitive cell, and didn't keep that symmetry."]}, "run_times": {"this_property": ["Our DFT code, r²SCAN+U relaxation in a fixed cell, 5 runs (20 atoms, 6×6×6 k-mesh, spin-polarised): from 20 s (1 step) to 46 s (4 steps) on 16 vCPUs (AMD EPYC), summing to 2.4 min.", "Our DFT code, r²SCAN+U single point with band energies, 3 runs (20 atoms, 6×6×6 k-mesh, spin-polarised): from 19 s (bands at 48 k-points) to 21 s (bands at 49 k-points) on 16 vCPUs (AMD EPYC), summing to 60 s.", "Together these used 55 vCPU-minutes."]}}